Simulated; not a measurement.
{"formula": "SrIrO3", "space_group": "Pnma", "property": "lattice thermal conductivity", "of": {"temperature_K": 600}, "method": {"name": "the phonons' Boltzmann equation with three-phonon, four-phonon and isotope scattering but none by electrons or spins, and wave-like tunnelling between branches, on forces from r²SCAN", "program": "The DFT code, phono3py 4.13 and FourPhonon 1.3, with our own scripts for the force constants", "known_error": "In our tests near 300 K, some in PBEsol, crystals that were too anharmonic for this method or had imaginary modes came out at 0.3 to 4 times the measured value."}, "notes": ["The crystal is taken as perfectly ordered, and any mixing of its elements on one kind of site, as in a solid solution, would usually lower the conductivity, and greatly if their masses differ widely.", "An element's sites are numbered in the order in which the structure lists them.", "The supercells' electrons are smeared by 0.2 eV, which weakens any anomaly that comes from the Fermi surface.", "Wavevectors q are in the reciprocal axes of the conventional cell.", "The values leave out spin–orbit coupling.", "The remaining notes are on the crystal's structure and ground state.", "A real form can lie above another if it is made at high pressure or temperature. DFT can also misrank two forms, as r²SCAN puts rutile above anatase, and hcp Co above bcc.", "Without a U, r²SCAN can turn an insulating oxide or halide with moments into a metal.", "r²SCAN can give a metal moments that are too large, or that the real one lacks, and can choose the wrong order."], "caution": "Some of these results are doubtful; see the notes after them.", "structure": {"cell": {"a": 5.594, "b": 7.883, "c": 5.581}, "sites": [["Sr", "4c", 0.0381, 0.25, 0.4932], ["Ir", "4a", 0, 0, 0], ["O", "4c", 0.4874, 0.25, 0.5751], ["O", "8d", 0.208, 0.5385, 0.7078]], "relaxed_in": "r²SCAN", "starting_structure": "a calculated one from the Materials Project"}, "values": {"conductivity_W_per_m_K": null}, "ground_state": {"method": "r²SCAN", "program": "dft", "energy_above_hull_meV_per_atom": 50, "magnetic_order": "ferromagnetic"}, "notes_on_the_results": {"notes": ["The conductivity isn't settled, since at 600 K the calculated widths of its phonons are on average 9.8% of their frequencies, and we trust this perturbation theory only up to 8%. Without four-phonon scattering, whose calculated rates are unsure once they are so high, the mean width would be 5.9%. The fitted force constants give no imaginary phonon.", "The solution itself came to 2.00 W/(m K), as a mean over directions. That and the figures below may be far off, and count as no values. In our tests, crystals that were too anharmonic mostly came out at 0.4 to 0.9 times their measured conductivities, but CuI at 4 times. The force constants were fitted to the forces in 70 randomly displaced supercells, without the long-range forces of Born charges, which need a gap.", "By direction, the solution came to 1.89 W/(m K) along a, 2.10 along b and 2.00 along c.", "The forces are those of the ferromagnetic state that was calculated, at 0 K. Heat that the spins carry is left out, and so is their scattering of phonons. That scattering would lower the lattice's part, above all where the spins are disordered. In r²SCAN the crystal has no gap, or one of under 0.1 eV. Heat that electrons carry, which is most of a good metal's, is left out, and so is their scattering of phonons. In our test, InAs, InSb and black phosphorus, whose calculated gaps are under 0.1 eV, came within 13% of their measured conductivities. Cu, TiC and θ-TaN came within 15% of the lattice's part in published calculations that have that scattering, but W was 4 times as high. Al was about 2 to 3.5 times as high as published even without it. TiN, HfN, TaC and NbC, which were checked for their high values, were 4 to 9 times as high as published lattice parts.", "The heat capacity is 3.19 MJ/(m³ K). In displacements as large as classical thermal motion's, the cubic forces are 27% of the harmonic ones. The strongest bonds set that figure, which says little of a loosely held atom. Over all the modes, most of which carry little heat, the phonons' widths are on average 9.8% of their frequencies, and would be 5.9% without four-phonon scattering. Four-phonon collisions make 20% of the scattering of those that carry the heat.", "Half of the heat is carried by phonons below 60 cm⁻¹, and nine tenths below 217, in a spectrum that reaches 618 and whose widest gap runs from 463 to 538. Half is carried by free paths of over 8.2 nm, in modes that hold 0.73% of the heat capacity. Half is carried by phonons that are faster than 2.6 km/s, and half by those that live longer than 3.0 ps. These medians follow whichever modes still carry the heat, so more scattering can raise them.", "By frequency, in steps of 50 cm⁻¹ from zero, the shares of the heat are 36, 36, 11, 6, 3, 1, 0, 2 and 3%, with 4% above 450. By branch, counted from the lowest at each wavevector, the first 6 carry 19, 19, 27, 3, 4 and 1%, and the other 54 together 26%.", "These are the 8 modes with the largest shares of the heat on this mesh of 405 wavevectors, each with its number of equivalent wavevectors, its frequency, speed and lifetime, and their joint share: branch 3 at q = (0, 0, 1/9), ×2, 36 cm⁻¹, 5.3 km/s, 14 ps, 3.6%; branch 3 at q = (1/9, 0, 1/9), ×4, 53 cm⁻¹, 5.5 km/s, 7.3 ps, 3.6%; branch 3 at q = (1/9, 1/5, 1/9), ×8, 70 cm⁻¹, 5.2 km/s, 3.9 ps, 3.6%; branch 3 at q = (0, 1/5, 0), ×2, 49 cm⁻¹, 5.6 km/s, 8.2 ps, 3.4%; branch 3 at q = (1/9, 1/5, 0), ×4, 60 cm⁻¹, 5.5 km/s, 5.4 ps, 3.2%; branch 3 at q = (1/9, 0, 0), ×2, 35 cm⁻¹, 5.2 km/s, 12 ps, 3.0%; branch 3 at q = (0, 1/5, 1/9), ×4, 59 cm⁻¹, 5.3 km/s, 5.5 ps, 3.0%; branch 2 at q = (1/9, 1/5, 1/9), ×8, 37 cm⁻¹, 2.7 km/s, 6.5 ps, 1.6%. The modes nearest Γ also stand for the longer waves that the mesh misses, so their shares, and those of the lowest frequencies, depend on the mesh. The four-phonon rates are sampled at random, so the lifetime and share of a mode that is scattered mostly that way can be far off.", "It would be 24% higher without four-phonon scattering, the same with one isotope of each element, and the same by relaxation times, which treat every collision as resisting the flow. Tunnelling between modes gives 28% of it, or 0.56 W/(m K), which is left out of the shares of the heat above. Our own correction for the longest sound waves, which phono3py's mesh samples poorly, gives 11% of the conductivity. In grains of 100 nm, whose walls scatter every phonon, it is 1.78 W/(m K), or 89% as much. Of the heat in those grains, tunnelling aside, half is carried below 69 cm⁻¹ and nine tenths below 346, and the lowest three branches carry 59%. With the bulk crystal's tunnelling, the conductivity within such a grain is 1.71 W/(m K) along a, 1.86 along b and 1.77 along c. Tunnelling isn't calculated again for the mean values without four-phonon scattering, with one isotope of each element and in grains, but is held at 0.56 W/(m K).", "By the fitted force constants, the lowest optical mode at Γ is 95 cm⁻¹, with 54% of its kinetic energy on Ir, 35% on Sr and 11% on O (11% on O2); and the lowest mode of the waves that double the cell, at q = (0, 1/2, 0), is 57 cm⁻¹, moving the atoms mostly along c, with 54% of its kinetic energy on Ir, 31% on Sr and 14% on O.", "At 600 K its phonons are strongly damped. Heat then also shifts their frequencies, which is left out, and can change the value by a third or more.", "A separate calculation of its harmonic spectrum, by frozen waves, found no imaginary mode at its own wavevectors.", "The remaining notes are on the crystal's structure and ground state.", "The crystal lies 50 meV per atom above another structure of this formula, one built by analogy with a form of CaIrO₃, in space group Cmcm.", "The moments vanish in a run with spin–orbit coupling, so the magnetic order that is given may exist only without it."]}, "run_times": {"this_property": ["Drawing of randomly displaced supercells: 2 s on 4 vCPUs (AMD EPYC).", "r²SCAN single point, 74 runs (spin-polarised): from 65 s (60 atoms, 30 k-points) to 3.9 min (100 atoms, 36 k-points) on 16 vCPUs (AMD EPYC), summing to 2.6 h.", "phono3py and FourPhonon, phonon Boltzmann transport with three-phonon scattering and randomly sampled four-phonon processes, after a fit of force constants to given forces (20 atoms, 405 three-phonon q-points): 3.5 min on 16 vCPUs (AMD EPYC).", "Together these used 42 vCPU-hours."]}}